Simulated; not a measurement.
{"formula": "YScO2(O2)", "space_group": "Cm", "property": "lattice thermal conductivity", "of": {"temperature_K": 600}, "method": {"name": "the phonons' Boltzmann equation with three-phonon, four-phonon and isotope scattering, and wave-like tunnelling between branches, on forces from r²SCAN", "program": "Our DFT code, phono3py 4.13 and FourPhonon 1.3, with our own scripts for the force constants", "known_error": "In our test of r²SCAN near 300 K on 44 crystals that are bonded in three dimensions, it lay typically 13% above single crystals' measured values and 50% above polycrystals', and one in ten was off by a factor of 2."}, "notes": ["Y and Sc are ordered here on sites with like surroundings, over which a real sample may mix them at random. The conductivity is the ordered model's. Scattering by disorder is left out, so the disordered alloy's may be several times lower, above all where it mixes unlike masses.", "The conductivity is a mean over directions, for the perfect lattice as it is at 0 K, whether or not that survives to this temperature.", "The force constants were fitted to the forces in 244 randomly displaced supercells, with Born charges found by perturbation theory in our DFT code with r²SCAN.", "The strongest bonds set the cubic forces' share, which says little of a loosely held atom.", "The carriers' medians are weighted by the heat that each mode carries, and that of the free path needn't be the product of the other two. These medians follow whichever modes still carry the heat, so more scattering can raise them.", "Branches are counted from the lowest at each wavevector.", "The phonons' mesh has 1,890 wavevectors, and a listed mode's share of the heat is that of all its equivalent wavevectors together. The modes nearest Γ also stand for the longer waves that the mesh misses, so their shares, and those of the lowest frequencies, depend on the mesh.", "Tunnelling between branches is in the conductivity, and is left out of the shares of the heat and of the medians.", "The grains' walls are taken to scatter every phonon. The values by axis within one grain have the bulk crystal's tunnelling.", "Wavevectors q are in the reciprocal axes of the conventional cell.", "The remaining notes are on the crystal's structure and ground state.", "The gap in r²SCAN is typically 20 to 30% too narrow, by our tests."], "structure": {"cell": {"a": 6.687, "b": 3.558, "c": 5.945, "beta": 96.06}, "sites": [["Y", "2a", 0, 0, 0], ["Sc", "2a", 0.3608, 0, 0.4551], ["O", "2a", 0.038, 0, 0.3874], ["O", "2a", 0.3278, 0, 0.0969], ["O", "2a", 0.5855, 0, 0.7637], ["O", "2a", 0.7762, 0, 0.6639]], "relaxed_in": "r²SCAN", "starting_structure": "a calculated one from the Alexandria database"}, "values": {"conductivity_W_per_m_K": 5.8, "conductivity_by_axis_W_per_m_K": {"a": 6.4, "b": 5.7, "c": 5.2}, "isotopically_pure_conductivity_W_per_m_K": 5.8, "conductivity_in_100_nm_grains_W_per_m_K": 4.6, "conductivity_by_axis_within_one_100_nm_grain_W_per_m_K": {"a": 5.3, "b": 4.5, "c": 4.0}, "frequency_below_which_heat_is_carried_in_100_nm_grains_cm-1": {"50%": 114, "90%": 253}, "percent_of_heat_by_the_lowest_three_branches_in_100_nm_grains": 78, "lattice_thermal_diffusivity_mm2_per_s": 1.8, "isochoric_heat_capacity_MJ_per_m3_K": 3.27, "heat_carriers": {"median_free_path_nm": 15, "median_speed_km_per_s": 3.9, "median_lifetime_ps": 3.3, "percent_of_heat_capacity_that_carries_half_the_heat": 1.2}, "frequency_below_which_heat_is_carried_cm-1": {"50%": 98, "90%": 226}, "percent_of_heat_by_frequency_cm-1": {"0 to 50": 22, "50 to 100": 29, "100 to 150": 23, "150 to 200": 11, "200 to 250": 6, "250 to 300": 3, "over 300": 5}, "percent_of_heat_by_branch": {"1": 25, "2": 31, "3": 26, "4": 5, "5": 5, "6": 1, "7 to 18": 6}, "modes_that_carry_the_most_heat": [{"branch": 2, "at": "q = (0, 1/15, 0)", "equivalent_wavevectors": 2, "frequency_cm-1": 29, "speed_km_per_s": 4.7, "lifetime_ps": 52, "percent_of_heat": 2.3}, {"branch": 3, "at": "q = (0, 0, 1/9)", "equivalent_wavevectors": 2, "frequency_cm-1": 45, "speed_km_per_s": 7.2, "lifetime_ps": 19, "percent_of_heat": 2.0}, {"branch": 3, "at": "q = (0, 1/15, 1/9)", "equivalent_wavevectors": 4, "frequency_cm-1": 68, "speed_km_per_s": 7.5, "lifetime_ps": 9.1, "percent_of_heat": 1.9}, {"branch": 3, "at": "q = (0, 1/15, 0)", "equivalent_wavevectors": 2, "frequency_cm-1": 45, "speed_km_per_s": 7.0, "lifetime_ps": 17, "percent_of_heat": 1.7}, {"branch": 2, "at": "q = (0, 0, 1/9)", "equivalent_wavevectors": 2, "frequency_cm-1": 30, "speed_km_per_s": 5.4, "lifetime_ps": 27, "percent_of_heat": 1.6}, {"branch": 2, "at": "q = (1/7, 1/15, 0)", "equivalent_wavevectors": 4, "frequency_cm-1": 47, "speed_km_per_s": 4.8, "lifetime_ps": 16, "percent_of_heat": 1.4}, {"branch": 3, "at": "q = (1/7, 0, 0)", "equivalent_wavevectors": 2, "frequency_cm-1": 55, "speed_km_per_s": 8.0, "lifetime_ps": 8.9, "percent_of_heat": 1.4}, {"branch": 2, "at": "q = (1/7, 0, 0)", "equivalent_wavevectors": 2, "frequency_cm-1": 34, "speed_km_per_s": 5.2, "lifetime_ps": 20, "percent_of_heat": 1.4}], "heat_capacity_weighted_anharmonic_linewidth_percent_of_frequency": 3.8, "cubic_forces_at_classical_thermal_displacements_percent_of_harmonic": 24, "four_phonon_percent_of_heat_carrying_phonons_scattering": 7, "tunnelling_percent_of_conductivity": 8}, "ground_state": {"method": "r²SCAN", "program": "our DFT code", "energy_above_hull_meV_per_atom": 76, "magnetic_order": "none"}, "repeats": [{"of": "the phonons' Boltzmann equation", "report": ["Lattice thermal conductivity at 600 K: 5.69 W/(m K), as a mean over directions. phono3py solved the phonons' Boltzmann equation with three-phonon and isotope scattering, and FourPhonon's rates of four-phonon scattering. The force constants were fitted to the forces of VASP's r²SCAN in 244 randomly displaced supercells, with Born charges found by perturbation theory in our DFT code with r²SCAN. VASP repeated the displaced supercells, on our DFT code's structure, and its restoring forces differ by 1.3%. The whole fit was made again, to its forces alone.", "It is 6.29 along a, 5.62 along b and 5.18 along c.", "The heat capacity is 3.27 MJ/(m³ K). In displacements as large as classical thermal motion's, the cubic forces are 24% of the harmonic ones. The strongest bonds set that figure, which says little of a loosely held atom. Over all the modes, most of which carry little heat, the phonons' widths are on average 3.8% of their frequencies. Four-phonon collisions make 7% of the scattering of those that carry the heat.", "Half of the heat is carried by phonons below 97 cm⁻¹, and nine tenths below 226, in a spectrum that reaches 930 and whose widest gap runs from 627 to 905. Half is carried by free paths of over 15 nm, in modes that hold 1.1% of the heat capacity. Half is carried by phonons that are faster than 3.9 km/s, and half by those that live longer than 3.3 ps. These medians follow whichever modes still carry the heat, so more scattering can raise them.", "It would be 8% higher without four-phonon scattering, the same with one isotope of each element, and 1% lower by relaxation times, which treat every collision as resisting the flow. Tunnelling between modes gives 8% of it, or 0.45 W/(m K), which is left out of the shares of the heat above. Our own correction for the longest sound waves, which phono3py's mesh samples poorly, gives 10% of it. In grains of 100 nm, whose walls scatter every phonon, it is 4.52 W/(m K), or 79% as much. Tunnelling isn't calculated again for the mean values without four-phonon scattering, with one isotope of each element and in grains, but is held at 0.45 W/(m K).", "Any Born charges are our DFT code's, and the same programs solved the Boltzmann equation for both."], "run_times": {"this_calculation": ["phono3py and FourPhonon, phonon Boltzmann transport with three-phonon scattering and randomly sampled four-phonon processes, after a fit of force constants to given forces (6 atoms, 1,890 three-phonon q-points): 6.7 min on 16 vCPUs (Intel Xeon)."]}}], "notes_on_the_results": {"notes": ["The conductivity would be 8% higher without four-phonon scattering, and 1% lower in the relaxation-time approximation.", "Our own correction for the longest sound waves, which phono3py's mesh samples poorly, gives 10% of the conductivity.", "Tunnelling isn't calculated again for the mean values without four-phonon scattering, with one isotope of each element and in grains, but is held at 0.45 W/(m K).", "By the fitted force constants, the lowest optical mode at Γ is 166 cm⁻¹, moving the atoms mostly along b, with 51% of its kinetic energy on Sc, 37% on Y and 12% on O; and the lowest mode of the waves that double the cell, at q = (0, 0, 1/2), is 101 cm⁻¹, moving the atoms mostly along b, with 71% of its kinetic energy on Y, 17% on O and 12% on Sc.", "A separate calculation of its harmonic spectrum, by frozen waves, found no imaginary mode at its own wavevectors."]}, "run_times": {"this_property": ["Our DFT code, r²SCAN single point, 248 runs: from 5 s (18 atoms, 2×2×2 k-mesh) to 21 s (30 atoms, 16 k-points) on 4 vCPUs (AMD EPYC), summing to 39 min.", "Our DFT code, r²SCAN DFPT permittivity and Born charges with their ground state (6 atoms, 128 k-points, further k-points of its own for the field's response): 7 s on 4 vCPUs (AMD EPYC).", "phono3py and FourPhonon, phonon Boltzmann transport with three-phonon scattering and randomly sampled four-phonon processes, after a fit of force constants to given forces (6 atoms, 1,890 three-phonon q-points): 6.2 min on 16 vCPUs (Intel Xeon)."]}}